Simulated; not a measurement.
{"material": "amorphous Hf₇₃Y₂₇ oxide", "nominal_atomic_percent": {"Hf": 25.48, "O": 65.1, "Y": 9.42}, "how_its_cells_were_made": "The learned potential PET-MAD-S 1.6 cooled 6 melts of about 102 atoms (starting temperature 4400 to 4500 K) at 96 to 300 K/ps, with its pressure corrected to DFT's, to 45% of their starting temperature, and then to 300 K in a few ps. VASP, in r²SCAN+rVV10 without spin, then relaxed each glass's atoms and volume at 0 K. Springs kept the hot anions from pairing. So fast a quench leaves more disorder than a real glass has, and the composition may really crystallise or unmix.", "cell": "Number 4 of 6. One cell's values scatter about the glass's.", "atoms_in_the_cell": {"Hf": 26, "O": 64, "Y": 8}, "structure": {"method": "A learned potential's quench, last relaxed in r²SCAN+rVV10 by our DFT code.", "cubic_cell_side_angstrom": 10.754, "positions_angstrom": {"Hf": [[7.8, 9.85, 8.68], [7.59, 5.63, 2.81], [9.47, 3.63, 10.57], [4.73, 8.05, 8.34], [6.65, 2.35, 8.2], [2.32, 10.61, 8.04], [5.93, 2.26, 3.45], [10.66, 8.42, 6.7], [5.08, 10.3, 5.89], [4.66, 0.41, 10.68], [3.72, 2.47, 6.38], [6.95, 6.6, 10.3], [9.33, 3.03, 3.24], [1.3, 0.39, 4.86], [2.0, 2.59, 10.12], [4.17, 5.56, 2.93], [0.24, 9.97, 10.59], [3.61, 5.13, 8.32], [3.73, 7.18, 0.49], [0.58, 5.32, 1.68], [0.77, 2.87, 7.09], [7.61, 8.13, 5.64], [2.43, 9.49, 2.31], [0.8, 7.14, 9.66], [3.24, 7.62, 5.31], [7.84, 0.83, 0.7]], "O": [[5.88, 5.75, 3.94], [2.58, 1.94, 8.12], [2.59, 5.65, 1.49], [3.97, 7.7, 2.49], [4.21, 10.06, 1.56], [7.83, 2.51, 10.0], [1.99, 2.47, 5.21], [5.38, 1.26, 6.92], [8.79, 4.82, 4.16], [1.39, 7.31, 5.99], [7.95, 0.91, 7.63], [0.87, 9.17, 8.54], [7.87, 6.95, 1.28], [7.13, 10.06, 5.06], [10.3, 4.23, 6.41], [8.81, 9.29, 6.98], [9.33, 4.62, 1.61], [6.55, 10.63, 10.08], [0.55, 4.08, 3.32], [4.23, 3.55, 2.57], [2.3, 4.23, 7.09], [10.57, 9.75, 5.09], [5.2, 2.1, 9.63], [5.14, 0.46, 4.02], [0.06, 6.82, 2.88], [9.46, 7.1, 5.74], [0.9, 3.22, 0.91], [3.9, 10.03, 9.16], [0.27, 5.42, 10.43], [0.38, 9.92, 1.8], [6.0, 1.45, 1.45], [8.26, 5.11, 9.73], [6.13, 9.22, 7.45], [3.28, 4.15, 10.01], [3.12, 0.42, 6.07], [10.5, 6.84, 8.09], [4.86, 3.73, 7.58], [7.45, 3.81, 7.14], [2.13, 0.62, 3.02], [4.98, 3.2, 4.97], [9.25, 2.08, 1.4], [7.74, 7.71, 3.69], [2.88, 5.83, 4.38], [2.1, 8.43, 0.47], [4.24, 6.53, 6.82], [1.61, 0.53, 9.95], [0.11, 3.02, 9.06], [5.17, 8.44, 4.93], [10.4, 1.61, 4.26], [7.85, 10.05, 1.98], [7.77, 2.03, 4.19], [9.18, 10.62, 10.1], [2.89, 6.92, 9.26], [5.3, 5.76, 1.04], [6.92, 3.77, 2.31], [5.27, 8.11, 10.37], [3.44, 8.97, 6.97], [10.24, 8.11, 0.04], [2.38, 9.19, 4.27], [5.41, 6.01, 9.01], [7.81, 7.93, 9.21], [0.54, 0.8, 6.87], [7.08, 6.6, 6.74], [3.35, 1.89, 0.7]], "Y": [[5.91, 4.97, 6.05], [8.83, 5.51, 7.53], [5.17, 3.5, 0.53], [5.96, 9.33, 2.97], [9.4, 8.41, 2.2], [0.29, 5.69, 4.88], [8.86, 0.55, 5.62], [2.21, 2.68, 2.71]]}}, "density": {"method": "The volume that VASP's r²SCAN+rVV10 gave after the learned potential's quench.", "known_error": "It was 4% from the measured density (root mean square) in 45 oxide glasses and dense films.", "g_per_cm3": 8.51}, "thermal_conductivity": {"method": "Calculated by the harmonic theory of Allen and Feldman, in r²SCAN+rVV10 without spin, by our plane-wave PAW DFT code. That relaxed the cell's atoms again at its volume, to 0.003 eV/Å, and found its force constants by perturbation theory, at 500 eV and Γ. They were interpolated to 4×4×4 wavevectors, with the long-ranged forces of the Born charges. A mode's diffusivity sums its couplings to the others by the heat flux, and we gave that sum's delta function a Gaussian's standard deviation of 1.1 meV, which is four spacings of the lower half of the modes. The modes have Bose–Einstein statistics, and the structure is frozen at every temperature. Anharmonicity, the long free paths of sound waves, any electrons' heat and a film's interfaces are left out.", "known_error": "It usually reads low, and it failed its check on films. For about 55 bulk oxide glasses at room temperature, it gave a median 0.8 of the measured value, and 0.65 to 1.1 for eight in ten. About a quarter of those were measured as diffusivities, which we multiplied by our own heat capacities. For 19 oxide and nitride films the median was 0.8 too, but that range was 0.5 to 1.6, and it predicted the changes between one laboratory's films no better than assuming none. In–Zn and In–Ga–Zn oxides read 0.45 to 0.75, and no oxide of Hf or Zr could be checked. Other temperatures are nearly unchecked, and the cold values can be much lower still, as Si₃N₄'s was at 100 K.", "at_300_k_w_per_m_k": 0.865, "along_x_y_and_z_at_300_k_w_per_m_k": [0.862, 0.872, 0.863], "by_temperature_w_per_m_k": {"100 K": 0.433, "150 K": 0.596, "200 K": 0.717, "250 K": 0.804, "300 K": 0.865, "400 K": 0.941, "500 K": 0.983, "600 K": 1.01}}, "dielectric_response": {"method": "Perturbation theory in r²SCAN+rVV10 by our DFT code, on a shifted 2×2×2 mesh, with the ions' part from the harmonic modes at Γ. One soft mode can dominate that part in a cell.", "known_error": "These weren't themselves checked against measurements. In 356 oxide cells both constants were a median 2% above those of a method in VASP, whose static constant erred by about 25% against measured oxides. That one was 1.6 to 1.8 times too high for five of nine films with much La or Zr, and only 0.4 to 0.6 of the four highest measured constants, those of Nb₂O₅, SrTa₂O₆, LaLuO₃ and a bismuth borate.", "electronic_dielectric_constant": 4.29, "static_dielectric_constant": 20.2, "mean_born_charges_e": {"Hf": 4.96, "O": -2.51, "Y": 3.95}}, "notes_on_the_results": {"remarks": ["1 of the 6 melts showed Bragg peaks at first, and ended amorphous only when cooled again, faster."]}, "run_times": ["r²SCAN+rVV10 relaxation, perturbation theory with a field and Allen–Feldman sums in our DFT code (98 atoms): 715 s on 16 vCPUs (AMD EPYC)."]}